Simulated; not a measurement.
{"reaction": "[Pt(H₂O)₄]²⁺ + NH₃ ⇌ [Pt(NH₃)(H₂O)₃]²⁺ + H₂O", "what": "Binding of NH₃, to give Pt(II) with 1 × ammonia, at a net charge of +2", "ligand": {"name": "ammonia", "as_a_neutral_molecule": "NH₃", "SMILES_without_its_movable_protons,_and_with_its_donors_numbered": "[NH3:1]"}, "about": "An equilibrium in water at 25 °C and infinite dilution, of the sort that decides what wet etches, cleans and polishes dissolve and keep in solution. A complex here has one central atom, and is given in its lowest form found, with whatever number of bound waters that has. Ions and ligands are crossed to fill series, so many of these species would really precipitate, polymerise or react further, or form too slowly to be seen, and none of that is considered.", "series": ["Binding of NH₃, to give M(II) with 1 × ammonia, at a net charge of +2", "Binding of L, with a charge of 0, to give Pt(II) with 1 × L, at a net charge of +2", "Binding of NH₃, to give Pt(II) with n × ammonia, at a net charge of +2"], "method": {"solvent": "There are two models of the water, both inside a continuum. The fuller one gives each solute 12 explicit outer waters, beyond any that are bound to its centre. The other has no outer waters. The continuum has no hydrogen bonds, and hydrates small or highly charged ions too weakly, so without outer waters a reaction that neutralises charge is often too favourable by many powers of ten.", "structures": "The learned potential OrbMol-v2, with a cheap continuum and corrections from DFT, searched the number of bound waters, the donors, the protons' places, the shape and the conformation. The lowest forms were then relaxed in B3LYP-D4 by PySCF, in C-PCM water with SMD's radii, with def2-SVP on H to F, def2-TZVP on heavier atoms (less the main groups' f functions), and diffuse functions on N, chalcogens and halogens. They were ranked by their free energy in ωB97M-V, the main method, less 8 kJ/mol for each bound water, which is our estimate of its gain from outer waters. The lowest was given outer waters, as were any close second and any likely form with one or two more bound waters, which may last only among outer ones. The lowest of those was then taken, by that method and the potential's vibrations, or by DFT's own where those were in doubt. It's used in every method. The model with no outer waters uses the form from which that cluster was begun, which needn't be its own lowest. Except under its clusters, a species is described below as it is with no outer waters.", "outer_waters": "The learned potential searched about 250 arrangements of the outer waters on that form, and B3LYP-D4 relaxed the whole of the likeliest cluster in which the solute keeps its protons and ligands. Its vibrations are from one-sided differences of DFT's forces, less the potential's estimate of their anharmonic error. A solute X has the chemical potential of X(H₂O)₁₂, less that of (H₂O)₁₂ at a twelfth of the liquid's concentration. One minimum so stands for the liquid's many arrangements. Bound waters may come off as it relaxes, which leaves more than 12 outer ones, and those further ones are subtracted at water's own chemical potential. The solute's conformation isn't searched again among the waters, so it may keep an inner hydrogen bond that they would really open. A free ligand, or an ion with only water's ligands, usually has the mean of two or three independent searches. Any CCSD(T) value with outer waters is ωB97M-V's, plus what CCSD(T) changes in the reaction without them, in which each proton is for this counted as H₃O⁺ less H₂O. There is none if a species has another form among the waters.", "free_energies": "All methods share the terms for nuclear motion: a rigid rotor with B3LYP-D4's unscaled harmonic vibrations, from differences of its forces, with Grimme's free-rotor entropy for modes under about 100 cm⁻¹. Small imaginary wavenumbers, which waters' nearly free turns often give, count as real. The terms include the spin's multiplicity and the symmetry number, which for a complex and its clusters is that of its donors on the nearest ideal polyhedron, halved if it's chiral and its ligand isn't. A linear complex has the whole molecule's, if that is larger. Other forms, conformers and orbital degeneracy aren't counted. Solutes are at 1 mol/L, and water is the pure liquid.", "energies": "Final energies are single points by PySCF, in the def2-TZVPD basis with density fitting, in SMD's continuum of water at 25 °C, with SMD18's radii for Br and I and at least 2 Å for each metal. Elements past Kr have def2's scalar-relativistic core potentials, and there is no other relativity, no spin–orbit coupling and no counterpoise correction. The second continuum is C-PCM, with 1.2 times the van der Waals radii (1.32 Å for H, and at least 2.4 Å for metals) and no surface tensions. The values in a vacuum are on the same structures. There most ions with two or more negative charges don't bind their last electrons, which only the basis holds in. CCSD(T) is a composite estimate of its basis limit in a vacuum, with ωB97M-V's solvation energy added: Hartree–Fock in quadruple zeta, MP2's correlation extrapolated from triple and quadruple zeta (both by PySCF), and Psi4's DLPNO-CCSD(T) less its local MP2 in triple zeta, with its normal cut-offs, but for a tight one on pairs and looser ones on triples. The bases are jun-cc-pV(n+d)Z for H, B to F and Al to Cl, cc-pwCVnZ for the d block, and aug-cc-pwCVnZ less its highest diffuse shell for the heavier p block, with core potentials from Cu on. The d block's outer cores and the heavier p block's d shells are correlated, and other cores are frozen. On 14 small reactions of ours, the local approximation was 0.014 eV (0.6% of their mean size) from canonical CCSD(T) on average, and at most 0.04 eV (3%), and bound every complex a little too weakly.", "water": "With outer waters, a water molecule's chemical potential is the step from (H₂O)₁₂ to (H₂O)₁₃, by the means of about 16 searches of each. Without them, it's that of one molecule in the continuum, at 55.34 mol/L.", "properties": "Charges, spins and Wiberg's bond orders are of ωB97M-V's orbitals in SMD, in intrinsic atomic orbitals that are built on the free atoms' Hartree–Fock orbitals. The frontier levels are that calculation's too, where the lowest empty one is often a diffuse state, and the dipole is about the centre of mass.", "tests": "Of 464 species that were searched again with twice the starts, 13 came out over 14 kJ/mol lower with outer waters, which is 2.5 powers of ten in a constant, and 13 as much higher. The largest fall was 25 kJ/mol. Of 925 searches of outer waters on ions that had several, 1 ended over 25 kJ/mol above their middle one, or the lower of two. Such a stray is left out, but wouldn't be noticed in a complex with a ligand, which nearly always has only one. In 189 reactions with no outer waters, ωB97M-V/def2-QZVPPD was 2.9 kJ/mol from the main method on average (4.2% of their free energies' mean size). In 189 reactions with no outer waters, ωB97M-V by Psi4 was 0.9 kJ/mol from the main method on average (1.3% of their free energies' mean size).", "runs": "The runs below include those on rival forms, whose warnings needn't apply to the forms that are used."}, "results": [{"model": "with 12 outer waters", "equation": "[Pt(H₂O)₄]²⁺ + NH₃ ⇌ [Pt(NH₃)(H₂O)₃]²⁺ + H₂O", "known_error": "Against 553 binding constants that were measured, or follow from measured constants, ωB97M-V's values with 12 outer waters were 2.5 powers of ten off on average (50% of their mean size), with a mean error of +1.8. The other methods' average misses were: PBE0-D3(BJ) 3.3, r²SCAN-D4 2.9, CCSD(T) 2.5 (on 131). Between like-charged cases that differ only in the ion or the ligand, the 2741 changes were off by 67% of their measured mean size, and 92% of the 1754 of a power of ten or more had the right sign. Within one oxidation state, the 2708 changes were off by 67% of their measured mean size, and 92% of the 1736 of a power of ten or more had the right sign. The check of ωB97M-V, whose marks were 2 powers of ten, 50% and 85%, was missed. For the 270 with a ligand that we class, like this one, as binding by one donor, the mean error was +0.3, with a standard deviation of 1.9. For the 78 with this case's charges, the mean error was +2.4, with a standard deviation of 1.8. For the 23 with this ligand, the mean error was +1.3, with a standard deviation of 1.1. Too few have this ion to give an error for those.", "scatter": "Independent searches of one solute's outer waters scatter by about 6 kJ/mol, which here is a standard deviation of about 1.3 in the value.", "log₁₀ K of binding": {"ωB97M-V": 12.4, "PBE0-D3(BJ)": 13.8, "r²SCAN-D4": 13.2, "CCSD(T)": 13.4}, "agreement": "The 4 methods agree in sign, and span 1.4, or 11% of ωB97M-V's value. They share the structures and the model of the water, whose errors aren't in that spread."}, {"model": "with no outer waters", "equation": "[Pt(H₂O)₄]²⁺ + NH₃ ⇌ [Pt(NH₃)(H₂O)₃]²⁺ + H₂O", "known_error": "Against 553 binding constants that were measured, or follow from measured constants, ωB97M-V's values with no outer waters were 9.3 powers of ten off on average (185% of their mean size), with a mean error of +9.3. The other methods' average misses were: PBE0-D3(BJ) 10.0, r²SCAN-D4 10.1, LC-ωPBE-D3(BJ) 10.4, CCSD(T) 9.1 (on 188). Between like-charged cases that differ only in the ion or the ligand, the 2741 changes were off by 121% of their measured mean size, and 93% of the 1754 of a power of ten or more had the right sign. Within one oxidation state, the 2708 changes were off by 120% of their measured mean size, and 93% of the 1736 of a power of ten or more had the right sign. The check of ωB97M-V, whose marks were 2 powers of ten, 50% and 85%, was missed. For the 270 with a ligand that we class, like this one, as binding by one donor, the mean error was +6.9, with a standard deviation of 5.1. For the 78 with this case's charges, the mean error was +4.3, with a standard deviation of 3.5. For the 23 with this ligand, the mean error was +3.0, with a standard deviation of 1.5. Too few have this ion to give an error for those.", "log₁₀ K of binding": {"ωB97M-V": 16.5, "PBE0-D3(BJ)": 17.9, "r²SCAN-D4": 17.3, "LC-ωPBE-D3(BJ)": 17.5, "CCSD(T)": 17.5}, "agreement": "The 5 methods agree in sign, and span 1.4, or 8% of ωB97M-V's value. They share the structures and the model of the water, whose errors aren't in that spread.", "in_another_continuum": {"ωB97M-V in C-PCM": 18.7}}], "free_energy's_parts_kJ_per_mol": {"ωB97M-V energy in a vacuum": -139.6, "ωB97M-V SMD solvation": 37.7, "B3LYP-D4 nuclear motion, with spin and symmetry": 7.9, "total with no outer waters": -94.0, "ωB97M-V change to the model with outer waters": 23.0, "total with 12 outer waters": -71.0}, "species": [{"species": "[Pt(H₂O)₄]²⁺", "spin": "singlet", "spins_tried": ["singlet"], "coordination_number": 4, "shape": "square planar", "bonds_to_the_centre": [{"donor": "H₂O", "B3LYP-D4_lengths_Å": [2.039, 2.04, 2.04, 2.041], "ωB97M-V_bond_orders": [0.38, 0.38, 0.38, 0.38]}], "ωB97M-V_charges_e": {"Pt": 0.98, "H₂O, on average": 0.25}, "most_positive_proton": {"on": "O", "ωB97M-V_charge_e": 0.46, "B3LYP-D4_bond_length_Å": 0.976}, "ωB97M-V_levels_eV": {"highest filled": -10.311, "lowest empty": 0.051}, "ωB97M-V_dipole_D": 0.65, "ωB97M-V_SMD_solvation_energy_kJ_per_mol": -997.2, "CCSD_T1_diagnostic": 0.0139, "B3LYP-D4_zero_point_energy_kJ_per_mol": 272.6, "B3LYP-D4_symmetric_stretch_of_the_bonds_to_the_centre_cm⁻¹": 499, "symmetry_number": 8, "searched": {"relaxations by the learned potential": 264, "constitutions ranked by DFT": 3, "forms that DFT began to relax": 5}, "its_clusters_with_outer_waters": [{"hydrogen_bonds_given_to_the_outer_waters": 8, "hydrogen_bonds_taken_from_them": 1, "ωB97M-V_charge_on_them_e": 0.76, "B3LYP-D4_bonds_to_the_centre_Å": {"H₂O": [2.037, 2.038, 2.044, 2.045]}, "ωB97M-V_chemical_potential_less_that_with_no_outer_waters_kJ_per_mol": -75.3}, {"hydrogen_bonds_given_to_the_outer_waters": 8, "hydrogen_bonds_taken_from_them": 2, "ωB97M-V_charge_on_them_e": 0.74, "B3LYP-D4_bonds_to_the_centre_Å": {"H₂O": [2.038, 2.041, 2.043, 2.046]}, "ωB97M-V_chemical_potential_less_that_with_no_outer_waters_kJ_per_mol": -69.6}, {"hydrogen_bonds_given_to_the_outer_waters": 8, "hydrogen_bonds_taken_from_them": 2, "ωB97M-V_charge_on_them_e": 0.74, "B3LYP-D4_bonds_to_the_centre_Å": {"H₂O": [2.037, 2.042, 2.043, 2.05]}, "ωB97M-V_chemical_potential_less_that_with_no_outer_waters_kJ_per_mol": -62.2}]}, {"species": "NH₃", "spin": "singlet", "most_positive_proton": {"on": "N", "ωB97M-V_charge_e": 0.304, "B3LYP-D4_bond_length_Å": 1.023}, "ωB97M-V_most_negative_donor's_charge_e": -0.91, "ωB97M-V_levels_eV": {"highest filled": -10.225, "lowest empty": 1.528}, "ωB97M-V_dipole_D": 2.06, "ωB97M-V_SMD_solvation_energy_kJ_per_mol": -13.8, "CCSD_T1_diagnostic": 0.0081, "B3LYP-D4_zero_point_energy_kJ_per_mol": 88.7, "symmetry_number": 3, "searched": {"relaxations by the learned potential": 88, "constitutions ranked by DFT": 1, "forms that DFT began to relax": 1}, "its_clusters_with_outer_waters": [{"hydrogen_bonds_given_to_the_outer_waters": 0, "hydrogen_bonds_taken_from_them": 1, "ωB97M-V_charge_on_them_e": -0.11, "ωB97M-V_chemical_potential_less_that_with_no_outer_waters_kJ_per_mol": 13.4}, {"hydrogen_bonds_given_to_the_outer_waters": 0, "hydrogen_bonds_taken_from_them": 1, "ωB97M-V_charge_on_them_e": -0.12, "ωB97M-V_chemical_potential_less_that_with_no_outer_waters_kJ_per_mol": 7.4}, {"hydrogen_bonds_given_to_the_outer_waters": 1, "hydrogen_bonds_taken_from_them": 1, "ωB97M-V_charge_on_them_e": -0.1, "ωB97M-V_chemical_potential_less_that_with_no_outer_waters_kJ_per_mol": 12.0}]}, {"species": "[Pt(NH₃)(H₂O)₃]²⁺", "spin": "singlet", "spins_tried": ["singlet"], "coordination_number": 4, "shape": "square planar", "opposite_each_other": ["H₂O and H₂O", "H₂O and NH₃"], "bonds_to_the_centre": [{"donor": "NH₃", "B3LYP-D4_lengths_Å": [2.023], "ωB97M-V_bond_orders": [0.53]}, {"donor": "H₂O", "B3LYP-D4_lengths_Å": [2.044, 2.045, 2.085], "ωB97M-V_bond_orders": [0.37, 0.37, 0.3]}], "ωB97M-V_charges_e": {"Pt": 0.92, "NH₃": 0.37, "H₂O, on average": 0.24}, "most_positive_proton": {"on": "O", "ωB97M-V_charge_e": 0.459, "B3LYP-D4_bond_length_Å": 0.976}, "ωB97M-V_levels_eV": {"highest filled": -10.149, "lowest empty": 0.309}, "ωB97M-V_dipole_D": 2.82, "ωB97M-V_SMD_solvation_energy_kJ_per_mol": -942.5, "CCSD_T1_diagnostic": 0.0138, "B3LYP-D4_zero_point_energy_kJ_per_mol": 307.4, "symmetry_number": 2, "searched": {"relaxations by the learned potential": 264, "constitutions ranked by DFT": 5, "forms that DFT began to relax": 5}, "B3LYP-D4_harmonic_wavenumbers_cm⁻¹": "49i 59 82 96 173 177 202 215 223 444 482 488 546 619 676 682 761 822 827 838 876 1319 1572 1576 1586 1596 1602 3420 3520 3525 3683 3688 3702 3749 3754 3770", "B3LYP-D4_atoms_Å": "Pt 0.000 0.000 0.000; N -0.666 1.863 -0.420; H -0.036 2.575 -0.030; H -0.724 2.025 -1.432; H -1.599 2.033 -0.027; O -0.665 0.219 1.921; O 0.687 -1.908 0.483; O 0.662 -0.151 -1.928; H -1.621 0.043 2.008; H -0.222 -0.392 2.540; H 0.094 -2.612 0.164; H 1.565 -2.108 0.108; H 1.633 -0.083 -1.992; H 0.421 -1.002 -2.341", "its_clusters_with_outer_waters": [{"hydrogen_bonds_given_to_the_outer_waters": 8, "hydrogen_bonds_taken_from_them": 2, "ωB97M-V_charge_on_them_e": 0.58, "B3LYP-D4_bonds_to_the_centre_Å": {"NH₃": [2.034], "H₂O": [2.041, 2.045, 2.081]}, "ωB97M-V_chemical_potential_less_that_with_no_outer_waters_kJ_per_mol": -44.1}], "the_first_cluster's_B3LYP-D4_atoms_Å": "Pt 0.000 0.000 0.000; N -0.182 1.818 -0.896; H 0.701 2.337 -0.851; H -0.441 1.726 -1.893; H -0.906 2.396 -0.454; O -1.277 0.604 1.472; O 0.190 -1.853 0.929; O 1.301 -0.569 -1.472; H -2.024 1.178 1.103; H -1.693 -0.184 1.931; H 0.246 -2.614 0.278; H 1.053 -1.864 1.452; H 2.151 -0.962 -1.093; H 0.863 -1.281 -2.041; O 1.232 -1.643 -5.326; H 2.030 -2.149 -5.544; H 1.558 -0.791 -4.953; O -0.895 1.369 -3.730; H 0.043 1.210 -3.990; H -1.253 2.012 -4.360; O 0.039 -2.316 -2.985; H 0.438 -2.190 -3.884; H -0.842 -1.883 -3.000; O 3.140 -4.206 -0.951; H 3.462 -4.778 -0.238; H 2.157 -4.210 -0.864; O -3.027 2.166 0.347; H -3.651 2.616 0.938; H -3.583 1.665 -0.307; O 0.408 -3.851 -0.804; H -0.212 -4.590 -0.705; H 0.216 -3.438 -1.682; O -2.041 -1.669 2.594; H -2.854 -2.062 2.240; H -1.312 -2.064 2.070; O -4.415 0.676 -1.451; H -4.849 1.189 -2.149; H -3.709 0.162 -1.908; O 1.754 0.705 -3.959; H 2.464 1.355 -4.068; H 1.786 0.416 -3.022; O -2.218 -0.688 -2.490; H -1.784 -0.639 -1.615; H -1.798 0.052 -2.994; O 3.479 -1.599 -0.443; H 4.325 -1.252 -0.767; H 3.468 -2.574 -0.656; O 2.529 -1.819 2.121; H 3.038 -1.640 1.295; H 2.648 -1.033 2.675"}], "run_times": ["a search by a learned potential (OrbMol-v2, with a cheap continuum), with single points by B3LYP-D4 in C-PCM water in PySCF, 4 runs (3 to 17 atoms): 18 to 121 s each on 8 vCPUs (AMD EPYC, Intel Xeon).", "relaxation of the likeliest forms by B3LYP-D4 in C-PCM water, in PySCF, 4 runs (3 to 14 atoms): 17 to 216 s each on 4 vCPUs (AMD EPYC, Intel Xeon).", "a search by a learned potential (OrbMol-v2, with a cheap continuum), with single points and forces by B3LYP-D4 in C-PCM water in PySCF, 2 runs (13 to 17 atoms): 95 to 120 s each on 8 vCPUs (AMD EPYC).", "vibrations by B3LYP-D4 in C-PCM water, in PySCF, 5 runs (3 to 14 atoms): 5 to 359 s each on 4 vCPUs (AMD EPYC, Intel Xeon).", "def2-TZVPD single points in PySCF, in four functionals in SMD water, and in ωB97M-V also in C-PCM and a vacuum, 7 runs (3 to 14 atoms): 11 to 249 s each on 4 vCPUs (AMD EPYC).", "relaxation of the likeliest forms by B3LYP-D4 in C-PCM water, in PySCF (13 atoms): 69 s on 8 vCPUs (AMD EPYC).", "a search of outer waters by a learned potential (OrbMol-v2, with a cheap continuum), 7 runs (40 to 50 atoms): 425 to 874 s each on 32 vCPUs (AMD EPYC, Intel Xeon).", "relaxation with outer waters by B3LYP-D4 in C-PCM water, in PySCF, 7 runs (40 to 50 atoms): 252 to 1,220 s each on 16 vCPUs (AMD EPYC, Intel Xeon).", "vibrations with outer waters by B3LYP-D4 in C-PCM water, in PySCF, 11 runs (40 to 50 atoms): 763 to 1,464 s each on 32 vCPUs (AMD EPYC, Intel Xeon).", "def2-TZVPD single points in PySCF, in three functionals in SMD water, 4 runs (49 to 50 atoms): 696 to 810 s each on 16 vCPUs (AMD EPYC, Intel Xeon).", "def2-TZVPD single points in PySCF, in three functionals in SMD water, 3 runs (40 atoms): 663 to 699 s each on 8 vCPUs (AMD EPYC)."]}